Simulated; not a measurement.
{"formula": "SrCuScSe3", "space_group": "Cmcm", "property": "effective masses", "method": {"name": "r²SCAN without spin–orbit coupling or phonons, as the bare bands' conductivity masses, averaged over each edge's carriers at 300 K", "program": "The DFT code and BoltzTraP2 26.3.1", "known_error": "In our tests against HSE06 with spin–orbit coupling, r²SCAN's mean masses were 8% off for the electrons of 12 semiconductors and 13% off for the holes of nine, which were mostly too light."}, "notes": ["A carrier's mass is the harmonic mean over directions.", "The distance to the next band is the least at one k-point, among the states within 0.1 eV of the edge.", "Coordinates of k are in the reciprocal axes of the conventional cell.", "The remaining notes are on the crystal's structure and ground state.", "r²SCAN puts Cu's and Ag's filled d levels too high, so such a compound's gap is typically 0.6 to 1.1 eV too narrow, and can close."], "values": {"electron_mass_mₑ": 0.78, "electron_masses_by_direction_mₑ": {"along a": 0.43, "along b": 1.2, "along c": 1.4}, "electron_density_of_states_mass_mₑ": 0.87, "effective_density_of_conduction_states_at_300_K_per_cm3": 2e+19, "conduction_bottom_at": "zone-boundary point k = (0, 1, 0)", "distance_to_the_next_conduction_band_eV": 0.16, "hole_mass_mₑ": 0.63, "hole_masses_by_direction_mₑ": {"along a": 0.32, "along c": 0.98, "along b": 1.8}, "hole_density_of_states_mass_mₑ": 0.76, "effective_density_of_valence_states_at_300_K_per_cm3": 1.7e+19, "valence_top_at": "Γ", "distance_to_the_next_valence_band_eV": 0.04}, "structure": {"cell": {"a": 3.987, "b": 13.438, "c": 10.186}, "sites": [["Sr", "4c", 0, 0.2484, 0.25], ["Cu", "4c", 0, 0.5296, 0.25], ["Sc", "4a", 0, 0, 0], ["Se", "4c", 0, 0.9249, 0.25], ["Se", "8f", 0, 0.366, 0.5573]], "relaxed_in": "r²SCAN", "starting_structure": "a calculated one, made by putting other elements into a structure from the Materials Project or the Crystallography Open Database and relaxing it with the learned potential PET-OMat"}, "ground_state": {"method": "r²SCAN", "program": "dft", "energy_above_hull_meV_per_atom": 0, "magnetic_order": "none"}, "run_times": {"this_property": ["r²SCAN single point with band energies (12 atoms, 96 k-points, bands at 48 k-points): 26 s on 4 vCPUs (AMD EPYC).", "r²SCAN single point with band energies, 5 runs (12 atoms, 96 k-points): from 16 s (bands at 125 k-points) to 26 s (bands at 320 k-points) on 16 vCPUs (AMD EPYC), summing to 1.7 min.", "BoltzTraP2, band interpolation and Boltzmann transport (12 atoms, 6 bands, 609 irreducible k-points): 16 s on 4 vCPUs (AMD EPYC).", "Together these used 30 vCPU-minutes."]}}